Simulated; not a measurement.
{"formula": "CsGd2Ag3Se5", "space_group": "Cmcm", "property": "band gap", "method": {"name": "HSE06, without phonons or spin–orbit coupling", "program": "dft", "known_error": "In our tests on 80 compounds of Cu or Ag, HSE06 missed the measured gap by 0.35 eV on average, and was usually too narrow."}, "notes": ["Whether the gap is direct is judged in the zone of the magnetic cell, which is twice as large as the crystal's primitive cell and folds its bands.", "HSE06 with spin–orbit coupling isn't set up here for magnets.", "The remaining notes are on the crystal's structure and ground state.", "r²SCAN+rVV10 can choose the wrong magnetic order, or give one to a crystal that really has none."], "values": {"band_gap_eV": 2.11, "gap_type": "direct", "least_direct_gap_eV": 2.11, "band_gap_with_spin_orbit_eV": null}, "structure": {"cell": {"a": 4.292, "b": 15.385, "c": 17.515}, "sites": [["Cs", "4c", 0, 0.0611, 0.25], ["Ag", "4c", 0, 0.3437, 0.25], ["Ag", "8f", 0, 0.4174, 0.5396], ["Gd", "8f", 0, 0.1929, 0.5952], ["Se", "4c", 0, 0.7468, 0.25], ["Se", "8f", 0, 0.1797, 0.07], ["Se", "8f", 0, 0.4326, 0.1171]], "relaxed_in": "r²SCAN+rVV10", "starting_structure": "a measured one from the Crystallography Open Database"}, "ground_state": {"method": "r²SCAN+rVV10", "program": "dft", "energy_above_hull_meV_per_atom": 0, "band_gap_eV": 1.6, "magnetic_order": "antiferromagnetic"}, "run_times": {"this_property": ["HSE06 single point with band energies (44 atoms, 6 k-points, bands at 2 k-points, spin-polarised): 1.9 min on 32 vCPUs (AMD EPYC)."]}}